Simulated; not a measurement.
{"formula": "Hf2(PO4)2(SO4)", "space_group": "Cc", "property": "elastic stiffness", "method": {"name": "r²SCAN, from the stresses under strains of about 1% with the atoms relaxed, at 0 K", "program": "dft", "known_error": "In our tests of r²SCAN on semiconductors and insulators without moments, the bulk modulus was typically 6% from the measured one (167 crystals), and the shear modulus 4%, mostly too high (57)."}, "notes": ["The constants are the independent ones, in Voigt's notation, with x along a and y in the plane of a and b.", "The first three moduli are a polycrystal's, as Hill's means of Reuss's and Voigt's bounds, and they give the sound speeds and the Debye temperature. The hydrostatic bulk modulus is a single crystal's, in the limit of zero pressure. The minimum conductivity is Cahill's estimate of what vibrations alone would carry in the same solid fully disordered, at high temperature, and isn't the crystal's.", "An elastically stable crystal can still have unstable vibrations.", "The values leave out spin–orbit coupling.", "The remaining notes are on the crystal's structure and ground state.", "The gap in r²SCAN is typically 20 to 30% too narrow, by our tests."], "caution": "Some of these results are doubtful; see the notes after them.", "values": {"bulk_modulus_GPa": 78.2, "shear_modulus_GPa": 35.4, "young_modulus_GPa": 92.3, "poisson_ratio": 0.3, "elastically_stable": true, "elastic_constants_GPa": {"C11": 170, "C12": 84.3, "C13": 68.0, "C22": 168, "C23": 67.0, "C33": 65.5, "C44": 48.9, "C55": 49.7, "C66": 45.7, "C15": -1.9, "C25": -16.0, "C35": -11.2, "C46": -13.6}, "density_g_per_cm3": 4.15, "hydrostatic_bulk_modulus_GPa": 62.8, "bulk_modulus_bounds_GPa": [62.8, 93.6], "shear_modulus_bounds_GPa": [29.6, 41.2], "universal_anisotropy_index": 2.4, "bulk_over_shear_modulus": 2.21, "young_moduli_along_x_y_z_GPa": [95.3, 96.4, 28.7], "linear_compressibilities_along_x_y_z_per_TPa": [-0.75, 0.05, 16.6], "longitudinal_sound_speed_km_per_s": 5.5, "transverse_sound_speed_km_per_s": 2.92, "mean_sound_speed_km_per_s": 3.27, "debye_temperature_K": 393, "minimum_lattice_thermal_conductivity_W_per_m_K": 1.0}, "structure": {"cell": {"a": 15.363, "b": 8.843, "c": 9.178, "beta": 124.27}, "sites": [["Hf", "4a", 0, 0.2397, 0], ["Hf", "4a", 0.2163, 0.2516, 0.6455], ["P", "4a", 0.1081, 0.0335, 0.8229], ["P", "4a", 0.2479, 0.3921, 0.3245], ["S", "4a", 0.4642, 0.1054, 0.8215], ["O", "4a", 0.0383, 0.1346, 0.8528], ["O", "4a", 0.0341, 0.0641, 0.1603], ["O", "4a", 0.0578, 0.3263, 0.4772], ["O", "4a", 0.1481, 0.3238, 0.1642], ["O", "4a", 0.1771, 0.0674, 0.483], ["O", "4a", 0.1761, 0.1324, 0.7888], ["O", "4a", 0.2485, 0.3671, 0.49], ["O", "4a", 0.2497, 0.4378, 0.7953], ["O", "4a", 0.3451, 0.3168, 0.3492], ["O", "4a", 0.3718, 0.1765, 0.804], ["O", "4a", 0.4614, 0.0576, 0.3474], ["O", "4a", 0.4623, 0.1299, 0.6622]], "relaxed_in": "r²SCAN", "starting_structure": "a calculated one from the Materials Project"}, "ground_state": {"method": "r²SCAN", "program": "dft", "energy_above_hull_meV_per_atom": 0, "magnetic_order": "none"}, "notes_on_the_results": {"notes": ["The crystal is so anisotropic that its polycrystal's moduli are only a rough guide."]}, "run_times": {"this_property": ["r²SCAN relaxation in a fixed cell for the elastic constants, 9 runs (34 atoms, 48 k-points): from 37 s (6 steps) to 4.8 min (7 steps) on 16 vCPUs, summing to 17 min."]}}